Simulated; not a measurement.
{"formula": "LiZnCl3", "space_group": "Cmc2_1", "property": "effective masses", "method": {"name": "r²SCAN+rVV10 without spin–orbit coupling or phonons, as the bare bands' conductivity masses, averaged over each edge's carriers at 300 K", "program": "The DFT code and BoltzTraP2 26.3.1", "known_error": "In our tests against HSE06 with spin–orbit coupling, r²SCAN's mean masses were 8% off for the electrons of 12 semiconductors and 13% off for the holes of nine, which were mostly too light."}, "notes": ["The layers lie in the ac plane.", "A carrier's mass is the harmonic mean over directions.", "The distance to the next band is the least at one k-point, among the states within 0.1 eV of the edge.", "The remaining notes are on the crystal's structure and ground state.", "The gap of a halide in r²SCAN+rVV10 is typically 25 to 35% too narrow, by our tests."], "values": {"electron_mass_mₑ": 0.49, "electron_masses_by_direction_mₑ": {"along a": 0.4, "along c": 0.5, "along b": 0.61}, "electron_mass_within_layers_mₑ": 0.45, "electron_density_of_states_mass_mₑ": 0.48, "effective_density_of_conduction_states_at_300_K_per_cm3": 8.5e+18, "conduction_bottom_at": "Γ", "distance_to_the_next_conduction_band_eV": 0.74, "hole_mass_mₑ": 1.9, "hole_masses_by_direction_mₑ": {"along b": 0.97, "along c": 3.9, "along a": 3.9}, "hole_mass_within_layers_mₑ": 3.9, "hole_density_of_states_mass_mₑ": 2.5, "effective_density_of_valence_states_at_300_K_per_cm3": 1e+20, "valence_top_at": "Γ", "distance_to_the_next_valence_band_eV": 0.06}, "structure": {"cell": {"a": 3.667, "b": 19.07, "c": 6.088}, "sites": [["Li", "4a", 0, 0.1768, 0], ["Zn", "4a", 0, 0.3881, 0.0497], ["Cl", "4a", 0, 0.0567, 0.6956], ["Cl", "4a", 0, 0.2826, 0.2286], ["Cl", "4a", 0, 0.3863, 0.6863]], "relaxed_in": "r²SCAN+rVV10", "starting_structure": "a calculated one from the Alexandria database"}, "ground_state": {"method": "r²SCAN+rVV10", "program": "dft", "energy_above_hull_meV_per_atom": 8, "magnetic_order": "none"}, "run_times": {"this_property": ["r²SCAN+rVV10 single point with band energies (10 atoms, 40 k-points, bands at 62 k-points): 13 s on 4 vCPUs (Intel Xeon).", "r²SCAN+rVV10 single point with band energies, 4 runs (10 atoms, 40 k-points): from 6 s (bands at 195 k-points) to 12 s (bands at 320 k-points) on 16 vCPUs, summing to 35 s.", "BoltzTraP2, band interpolation and Boltzmann transport (10 atoms, 7 bands, 428 irreducible k-points): 9 s on 4 vCPUs (Intel Xeon).", "Together these used 11 vCPU-minutes."]}}